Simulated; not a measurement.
{"formula": "Ca4As2O", "space_group": "I4/mmm", "property": "surface energy and band edges", "of": {"face": "(1 0 1)", "terminations": ["CaO, with Ca at 0.75 Å beneath it as cut", "Ca, with As at 0.83 Å beneath it as cut"]}, "method": {"name": "r²SCAN on a slab, with HSE06 for the band edges that are marked so", "program": "dft", "known_error": "In our tests on ten faces, ionisation energies were on average 0.4 eV off in HSE06 and 0.8 in r²SCAN, and up to 1.1 and 1.7 too low (MgO), and seven faces' affinities 0.3 and 0.4 eV off on average, and up to 0.9 and 1.2; the surface energy is untested."}, "notes": ["The cut breaks 16.5 Ca–As (3.10 to 3.25 Å) and 5.5 Ca–O (2.27 to 2.64 Å) bonds per nm², for the two new faces together.", "The slab's two sides differ, so its energy and stress are their means, and any pair of numbers is in the order of the terminations.", "The slab is bare and stoichiometric. A learned potential (PET-OMat) chose its cut and starting positions, from which r²SCAN relaxed it, with its middle held. A reconstruction may have been missed.", "The remaining notes are on the crystal's structure and ground state.", "The gap in r²SCAN is typically 20 to 30% too narrow, by our tests."], "structure": {"cell": {"a": 4.534, "c": 15.389}, "sites": [["Ca", "4c", 0, 0.5, 0], ["Ca", "4e", 0, 0, 0.1713], ["As", "4e", 0, 0, 0.363], ["O", "2a", 0, 0, 0]], "relaxed_in": "r²SCAN", "starting_structure": "a calculated one from the Materials Project", "slab": {"atoms": 42, "thickness_A": 26.1, "surface_cell": {"a": 4.53, "b": 8.34, "gamma": 105.8}}}, "values": {"mean_surface_energy_J_per_m2": 0.82, "ionisation_energy_eV": [2.55, 3.04], "electron_affinity_eV": [0.96, 1.46], "ionisation_energy_hse06_eV": [2.73, 3.24], "electron_affinity_hse06_eV": [0.78, 1.3], "mean_tensile_surface_stress_averaged_over_directions_N_per_m": 0.3, "outer_atoms_move_out_from_slab_middle_A": [{"Ca": -0.01, "O": -0.11}, {"Ca": -0.57}]}, "ground_state": {"method": "r²SCAN", "program": "dft", "energy_above_hull_meV_per_atom": 0, "magnetic_order": "none"}, "notes_on_the_results": {"notes": ["Another cut of this face gives 0.82 J/m²."]}, "run_times": {"this_property": ["The learned potential PET-OMat, first guess at the structure, which DFT may not use (7 atoms): 14 s on 4 vCPUs (AMD EPYC).", "The learned potential PET-OMat, screening and relaxations of candidate slabs, 3 runs (at most 128 atoms): from 46 s (1 face) to 3.6 min (14 faces) on 16 vCPUs (AMD EPYC), summing to 5.5 min.", "r²SCAN relaxation in a fixed cell (14 atoms, 16 k-points, cell with vacuum, 5 steps): 18 s on 4 vCPUs (AMD EPYC).", "r²SCAN relaxation in a fixed cell, 9 runs (cell with vacuum): from 9 s (21 atoms, 16 k-points, 2 steps) to 92 s (84 atoms, 9 k-points, 5 steps) on 16 vCPUs (AMD EPYC), summing to 7.1 min.", "r²SCAN single point, 8 runs: from 9 s (7 atoms, 100 k-points) to 45 s (28 atoms, 9 k-points, cell with vacuum) on 4 vCPUs (AMD EPYC), summing to 2.7 min.", "r²SCAN single point, 12 runs (cell with vacuum): from 16 s (56 atoms, 3 k-points) to 77 s (84 atoms, 12 k-points) on 16 vCPUs (AMD EPYC), summing to 8.5 min.", "r²SCAN single point with band energies, 5 runs (cell with vacuum): from 11 s (21 atoms, 25 k-points, bands at 17 k-points) to 2.7 min (84 atoms, 10 k-points, bands at 18 k-points) on 16 vCPUs (AMD EPYC), summing to 9.5 min.", "r²SCAN single point with band energies (7 atoms, 75 k-points, bands at 1 k-point): 6 s on 4 vCPUs (AMD EPYC).", "HSE06 single point with band energies (7 atoms, 75 k-points, bands at 1 k-point): 10 s on 16 vCPUs (AMD EPYC).", "HSE06 single point, 3 runs (cell with vacuum): from 31 s (14 atoms, 9 k-points) to 75 min (56 atoms, 3 k-points) on 16 vCPUs (AMD EPYC), summing to 86 min.", "HSE06 single point, 2 runs (56 atoms, 4 k-points, cell with vacuum): 33 to 42 min each on 32 vCPUs (AMD EPYC).", "Together these used 72 vCPU-hours.", "These runs were for 5 cuts of its faces together."]}}